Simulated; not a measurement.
{"fragment": "AlH(CH3)2Cl", "formula": "AlC2H7Cl", "face": "RuAl(100)", "about": "Part of a network of reactions for the thermal atomic layer deposition of RuAl on itself. The slab was cut from the crystal at rev-vdW-DF2's lattice (a = 2.993 Å), and is 8.8 Å thick, with its lowest 57% of atoms held and Al outermost. In rev-vdW-DF2 it had the lowest surface energy of 8 endings of 5 low-index faces that aren't polar, each in its smallest cell, at chemical potentials midway between those of the film's equilibria with its two neighbouring solids. In rev-vdW-DF2's tests of this slab with Cl, CO and an adatom, a finer k-mesh than the energies' moved an energy of adsorption by up to 0.02 eV (0.9%), a wider cell (where the site was the same) by 0.02 eV (0.9%), and more held layers by 0.02 eV (1.2%), where the percentages are of those energies' mean size.", "method": "Plane-wave PAW DFT. rev-vdW-DF2 made the structures and vibrations, from starts that learned potentials proposed, and r²SCAN+rVV10, optB88-vdW and RPBE are single points on those structures. optB88-vdW is close kin to rev-vdW-DF2, so their agreement shows little, and RPBE has no dispersion, so it binds large fragments too weakly. A star marks what is adsorbed. Each fragment is alone in its cell on a clean face, where a film that grows is crowded and rough. Energies are electronic, with no zero-point energy unless they say so. The slab is Al48Ru36, with its lowest 48 atoms held, in a cell of 1.07 nm² by 27.5 Å, with a dipole correction. Its k-mesh is 2×2 shifted for structures and 3×3 for energies, which are extrapolated from a Gaussian smearing of 0.2 eV. Each energy had a search for lower electronic states. rev-vdW-DF2's also tested for a magnet, and the other methods have spin only where it found one. Free molecules and solids were relaxed in rev-vdW-DF2 too, in cells and meshes of their own, and each method has one cutoff for them and the slab. Atoms count as bonded within 1.22 times the sum of their covalent radii plus 0.1 Å, and hollows of different stacking aren't told apart. Wavenumbers are with the slab held still, so by the reduced mass the stretch of a bond to one of its atoms is too low, by up to about half where that atom is much the lighter.", "search": "The learned potential PET-MAD relaxed 112 starts, which were made by docking it at random sites. It then tried 64 changes to the lowest. Another learned potential relaxed 144 more starts. DFT relaxed 3 of the proposed structures.", "known_errors": ["Against 9 binding energies of H, O and small molecules on Ru, Rh and Ir, derived from measurements, the mean absolute error was 0.33 eV (29% of the mean size) in rev-vdW-DF2, 0.49 (43%) in r²SCAN+rVV10, 0.33 (29%) in optB88-vdW and 0.29 (25%) in RPBE. In rev-vdW-DF2, all of them were too strong. RPBE's error is mostly that of NH₃ and two alkanes, which it binds too weakly or not at all. In rev-vdW-DF2, 7 differences between them of over 0.2 eV (0.61 on average) were 25% off, and 100% had the right sign. So rev-vdW-DF2 missed our pass mark (0.2 eV and 25%, with differences under 50% off and 85% right in sign). Trends between faces are barely tested. No measured case had a halogen, a precursor or a large ligand, or was on Mo or a compound.", "In all 26 whole reactions that were checked against tabulated enthalpies (of metal halides, carbonyls and RuO₄), all four methods put the way from the gaseous precursor to the film too far uphill, by a mean 1.6 to 1.9 eV a molecule (47% to 57% of the mean size). Their spread doesn't show this error, and how it's shared among the steps is unknown.", "A random 75 early fragments were searched again, about three times as hard and from another seed. In rev-vdW-DF2 that found a state over 0.1 eV lower (3% of a mean formation energy) in 6 of them, by at most 0.8 eV. The larger ones among them had had about 50 to 65 starts on PET-MAD, where later ones have 112."], "first_starts_that_became_something_else_on_PET-MAD": {"Al(CH3)2Cl* + H*": 12, "AlH(CH3)2* + Cl*": 1, "Al(CH3)Cl* + CH3* + H*": 1}, "formation_energy_eV": {"reaction": "Al(solid) + 2 CH4(g) + HCl(g) → AlH(CH3)2Cl* + H2(g)", "rev-vdW-DF2": -2.15, "r²SCAN+rVV10": -2.28, "optB88-vdW": -2.38, "RPBE": -0.99, "range": "1.39 eV, 71% of their mean size (0.23 eV without RPBE)", "signs": "agree"}, "in_rev-vdW-DF2": {"bonded": "Al to 4 Al and 1 Ru; C to 1 Al; Cl to 1 Al; H to 1 Al", "bonds_to_the_slab_Å": {"Al1–Al(s)": [2.62, 2.71, 2.72, 2.9], "Al1–Ru(s)": [2.7], "C6–Al(s)": [2.51], "Cl10–Al(s)": [2.28], "H11–Al(s)": [1.7]}, "own_bonds_Å": {"Al1–C2": 2.05, "Al1–C6": 2.06, "Al1–Cl10": 2.67, "Al1–H11": 1.8}, "bader_charge_e": -1.14, "bader_charges_e": {"Al1": 2.14, "C2": -0.79, "C6": -0.8, "Cl10": -0.87}, "work_function_eV": {"clean": 3.36, "with_it": 3.77}, "d_band_centre_of_the_bonded_atoms_when_clean_eV": -1.24, "largest_move_of_a_slab_atom_Å": 0.28, "poses_and_their_eV_above_it_on_the_structures_mesh": [["Al to 4 Al and 1 Ru; C to 1 Al; Cl to 1 Al; H to 1 Al", 0.0], ["Cl to 1 Al; H to 1 Al", 0.23]], "structure_Å": "Al1 0.00 0.00 1.71; C2 -1.79 -0.36 2.63; H3 -2.36 -1.30 2.49; H4 -2.49 0.49 2.67; H5 -1.38 -0.48 3.65; C6 1.82 0.36 2.61; H7 1.47 0.07 3.62; H8 2.11 1.42 2.67; H9 2.71 -0.27 2.47; Cl10 0.51 -2.52 2.42; H11 -0.35 1.77 1.79; Ru(s) 0.04 -0.20 -0.98; Al(s) 0.48 -2.39 0.14; Al(s) -0.41 2.02 0.11; Al(s) 2.19 0.24 0.12; Al(s) -2.11 -0.62 0.11"}, "run_times": ["a search for a fragment's poses with the learned potential PET-MAD (95 atoms): 408 s on 16 vCPUs (AMD EPYC).", "relaxations with a learned potential, and not DFT (95 atoms): 25 s on one shared H100.", "rev-vdW-DF2 relaxation of a slab, 4 runs (84 to 95 atoms): 28 to 203 s each on 16 vCPUs (AMD EPYC).", "rev-vdW-DF2 single point on a slab, with a search for lower electronic states, 3 runs (84 to 95 atoms): 16 to 376 s each on 16 vCPUs (AMD EPYC).", "r²SCAN+rVV10 single point on a slab, with a search for lower electronic states, 2 runs (84 to 95 atoms): 105 to 186 s each on 16 vCPUs (AMD EPYC).", "optB88-vdW single point on a slab, with a search for lower electronic states, 2 runs (84 to 95 atoms): 30 to 47 s each on 16 vCPUs (AMD EPYC).", "RPBE single point on a slab, with a search for lower electronic states, 2 runs (84 to 95 atoms): 25 to 42 s each on 16 vCPUs (AMD EPYC).", "rev-vdW-DF2 force constants of an adsorbate by finite differences in the DFT code, 2 runs (95 atoms): 595 to 632 s each on 16 vCPUs (AMD EPYC)."]}